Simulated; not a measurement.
{"formula": "Cs2SrPa2S7", "space_group": "I4/mmm", "property": "refractive index and optical absorption", "method": {"name": "r²SCAN+rVV10 by independent particles, moved to HSE06's gap, without excitons, local fields, phonons or spin–orbit coupling", "program": "dft", "known_error": "In our tests on 54 crystals with direct gaps over 1.2 eV, it missed the refractive index measured below the gap by 3% on average, while Abbe numbers were about a quarter too high, and absorption near the edge was often only half the measured."}, "notes": ["If p, d or f levels of Pa form a band edge, spin–orbit coupling mixes them, which can brighten a weak or forbidden transition, though not one that parity forbids, and can shrink the spread between polarisations. r²SCAN+rVV10 misplaces the f levels of Pa, so the transitions from or to them are unreliable.", "The onsets share the error of HSE06's gap. In our three tests on gaps that end in an empty f level, HSE06 without spin–orbit coupling lay 0 to 1.1 eV above the measured optical gap.", "Coordinates of k are in the reciprocal axes of the conventional cell.", "The remaining notes are on the crystal's structure and ground state.", "Few compounds of Pa have been made, so a missing competing phase is likelier than usual.", "The gap in r²SCAN+rVV10 is typically 20 to 30% too narrow, by our tests.", "With spin–orbit coupling a gap in r²SCAN+rVV10 is usually too narrow, so it needn't be nearer the real one than the gap without."], "caution": "Some of these results are doubtful; see the notes after them.", "structure": {"cell": {"a": 5.247, "c": 27.353}, "sites": [["Cs", "4e", 0, 0, 0.1853], ["Sr", "2a", 0, 0, 0], ["Pa", "4e", 0, 0, 0.4049], ["S", "2b", 0, 0, 0.5], ["S", "4e", 0, 0, 0.314], ["S", "8g", 0, 0.5, 0.082]], "relaxed_in": "r²SCAN+rVV10", "starting_structure": "a calculated one from the Alexandria database"}, "values": {"refractive_index_at_long_wavelengths": 2.36, "electronic_permittivity": 5.59, "refractive_index_at_589_nm": 2.65, "refractive_index_at_589_nm_by_polarisation": {"across c": 2.65, "along c": 2.67}, "birefringence_at_long_wavelengths": 0.071, "birefringence_at_589_nm": 0.022, "abbe_number": null, "onset_of_direct_absorption_at_1_per_μm_eV": 2.53, "onset_above_band_gap_eV": 0.43, "onset_of_direct_absorption_at_10_per_μm_eV": 2.62, "direct_absorption_at_589_nm_per_μm": 0, "efficiency_of_an_ideal_solar_cell_0.5_μm_thick_by_direct_absorption_percent": 10.3}, "ground_state": {"method": "r²SCAN+rVV10", "program": "dft", "energy_above_hull_meV_per_atom": 84, "magnetic_order": "none"}, "notes_on_the_results": {"notes": ["Every transition is moved up by 0.70 eV, which makes the least direct gap 2.38 eV, as in HSE06. The band gap in HSE06 is 2.09 eV, and without phonons nothing is absorbed between the two.", "The transition across r²SCAN+rVV10's least direct gap, at the zone-boundary point k = (0.5, 0.5, 0), is forbidden or nearly so: its Kane energy 2|p|²/m is under 0.01 eV. The first transition at that point whose mean Kane energy is 1 eV or more lies 0.30 eV higher.", "Some polarisation reaches 1 per μm at 2.50 eV, and at 2.59 eV all of them do, a spread of 0.09 eV. By axis, it is first reached at 2.50 eV across c and 2.59 eV along c.", "Up to 9 eV, the mean ε₂, smoothed by 0.1 eV, has 5 peaks, of which the lowest in energy and the most prominent are 5.1 at 3.6 eV, 4.8 at 5.2 eV, 6.9 at 6.0 eV and 4.8 at 8.6 eV.", "The mean index rises by 0.6057 from 656 to 486 nm, for an Abbe number of 2.7, which doesn't count, since the crystal absorbs at or near those wavelengths.", "Sunlight (AM1.5G) offers 12.6 mA/cm² above the band gap of 2.09 eV, of which a film 500 nm thick on a mirror, with no reflection at its front, absorbs 6.3 by direct transitions. With only the radiative loss of a perfect absorber with that gap, a film's efficiency would be 10.3%.", "Spin–orbit coupling, which is left out, narrows the least direct gap by 0.12 eV, and may move the onsets by as much."]}, "run_times": {"this_property": ["HSE06 single point with band energies (12 atoms, 25 k-points, bands at 5 k-points): 1.8 min on 16 vCPUs (Intel Xeon).", "r²SCAN+rVV10 single point with independent-particle optics (12 atoms, 49 k-points, 143 bands, k·p interpolation between the k-points): 88 s on 4 vCPUs (Intel Xeon).", "r²SCAN+rVV10 single point with independent-particle optics (12 atoms, 49 k-points, 1 k-point for the optics, 53 empty bands): 45 s on 4 vCPUs (Intel Xeon).", "Together these used 37 vCPU-minutes."]}}